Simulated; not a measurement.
{"formula": "CdSnSbAs", "space_group": "Cc", "property": "electronic permittivity and Born charges", "method": {"name": "HSE06 perturbation theory, with the ions held, on the structure from r²SCAN+rVV10", "program": "dft", "known_error": "In our tests of HSE06 on 19 crystals without moments, the electronic permittivity was typically 2% from the measured one, and at worst 35% too low."}, "notes": ["HSE06, or a U, can also open a gap in a crystal that is really a metal, and an insulator's response then doesn't apply to it.", "The structure's stability wasn't tested in HSE06."], "caution": "Some of these results are doubtful; see the notes after them.", "values": {"electronic_permittivity": null, "refractive_index": null, "principal_refractive_indices": null, "birefringence": null, "reflectance_below_the_gap": null, "electronic_polarisability_Å3_per_formula_unit": null, "electronic_permittivity_tensor": null, "born_charges_e": null}, "structure": {"cell": {"a": 8.949, "b": 8.951, "c": 7.598, "beta": 125.32}, "sites": [["Cd", "4a", 0, 0.1382, 0], ["Sn", "4a", 0.0237, 0.3849, 0.5001], ["Sb", "4a", 0.1389, 0.1237, 0.7504], ["As", "4a", 0.1379, 0.3771, 0.2497]], "relaxed_in": "r²SCAN+rVV10", "starting_structure": "a calculated one from the Open Quantum Materials Database"}, "ground_state": {"method": "r²SCAN+rVV10", "program": "dft", "energy_above_hull_meV_per_atom": 9, "magnetic_order": "none"}, "notes_on_the_results": {"notes": ["The numbers that follow are only as calculated, and are too unsure to count as results. The response to a field didn't converge with the k-points of our usual mesh, and no finer one was run. In HSE06 the least direct gap is under 0.3 eV, which is too small for us to rely on the response to a field.", "Electronic permittivity ε∞, with the ions held: 12.87 along b, and from 12.59 to 15.77 in the plane of a and c, with a mean of 13.74. Well below the gap and above the vibrations, the mean gives a refractive index of 3.707, and the birefringence is 0.422.", "Born charges in e, as means over directions: Cd +2.43, Sn +2.01 (principal values +1.85, +2.00 and +2.19), Sb −1.85 (principal values −2.51, −1.87 and −1.17), As −2.59 (principal values −2.85, −2.51 and −2.41).", "The crystal has no gap in r²SCAN+rVV10, and a separate run found one of 0.18 eV in HSE06. Band gap in HSE06, with spin–orbit coupling: none, or under 0.05 eV, against 0.18 eV without it.", "Where the gap without exact exchange is narrow or closed, as it is here, HSE06's electronic permittivity can be far off.", "The remaining notes are on the crystal's structure and ground state.", "The ground state's bands, in r²SCAN+rVV10, touch or overlap only slightly, and that functional can close a real gap."]}, "run_times": {"this_property": ["HSE06 single point (8 atoms, 32 k-points): 25 s on 16 vCPUs (AMD EPYC).", "HSE06 DFPT permittivity and Born charges with their ground state (8 atoms, 32 k-points): 20 min on 16 vCPUs (Intel Xeon).", "Together these used 5.4 vCPU-hours."]}}